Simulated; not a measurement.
{"formula": "TlAgCd2F8", "space_group": "Pmmm", "property": "plasma frequency and Fermi velocity", "method": {"name": "r²SCAN", "program": "The DFT code and BoltzTraP2 26.3.1", "known_error": "In our tests on 28 metals, its plasma frequencies missed the measured ones by 13% in the median and were mostly too high, most of all in the magnets Fe and FeSn, at 1.7 and 2.6 times the measured."}, "notes": ["BoltzTraP2 interpolated the bands from 10512 irreducible k-points. The sums over the Fermi surface are at 300 K, without spin–orbit coupling. The plasma frequency is Drude's, unscreened. All electrons are taken to have one mean free path λ, which isn't calculated. Correlations that make electrons heavier are left out.", "The remaining notes are on the crystal's structure and ground state.", "r²SCAN puts Cu's and Ag's filled d levels too high, so such a compound's gap is typically 1 to 2 eV too narrow, and can close."], "caution": "Some of these results are doubtful; see the notes after them.", "values": {"plasma_frequency_eV": 0.74, "rms_fermi_velocity_1e5_m_per_s": 1.51, "resistivity_times_mean_free_path_1e-16_ohm_m2": 202, "lowest_plasma_frequency_eV": 0.64, "highest_plasma_frequency_eV": 0.82, "resistivity_times_mean_free_path_along_best_axis_1e-16_ohm_m2": 130, "resistivity_times_mean_free_path_along_worst_axis_1e-16_ohm_m2": 368}, "structure": {"cell": {"a": 3.929, "b": 5.442, "c": 7.641}, "sites": [["Tl", "1a", 0, 0, 0], ["Ag", "1c", 0, 0, 0.5], ["Cd", "2t", 0.5, 0.5, 0.2594], ["F", "2o", 0.5, 0.2421, 0], ["F", "2p", 0.5, 0.2629, 0.5], ["F", "4u", 0, 0.2591, 0.2233]], "relaxed_in": "r²SCAN", "starting_structure": "a calculated one from the Alexandria database"}, "ground_state": {"method": "r²SCAN", "program": "dft", "energy_above_hull_meV_per_atom": 30, "magnetic_order": "none"}, "notes_on_the_results": {"notes": ["The plasma frequency is 0.82 eV along a, 0.75 along b and 0.64 along c, with a root mean square of 0.74. On their own k-mesh, these sums have 0.13 states per eV and atom at the Fermi level.", "The resistivity times λ is 130 × 10⁻¹⁶ Ω m² along a, 225 along b and 368 along c, with a harmonic mean of 202.", "In this method it has few carriers, whose number rests on a slight overlap of the bands, so these figures are only rough."]}, "run_times": {"this_property": ["r²SCAN single point with band energies, 18 runs (12 atoms, 280 k-points): from 9 s (bands at 96 k-points) to 65 s (bands at 1,752 k-points) on 16 vCPUs, summing to 8.1 min.", "BoltzTraP2, band interpolation and Boltzmann transport, 4 runs (12 atoms, 3 bands): from 2 s (96 irreducible k-points) to 8 s (1,404 irreducible k-points) on 4 vCPUs (AMD EPYC), summing to 15 s.", "BoltzTraP2, band interpolation and Boltzmann transport, 2 runs (12 atoms, 3 bands): 39 s (3,825 irreducible k-points) and 5.1 min (10,512 irreducible k-points) on 32 vCPUs (AMD EPYC).", "Together these used 5.2 vCPU-hours."]}}